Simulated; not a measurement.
{"material": "TiAl(101) on V-ended V₃Si(001) (A15 structure)", "family": "metal films on silicides and a germanide", "design": {"metal": "TiAl(101)", "substrate": "V3Si(001):V"}, "interface": "TiAl(101) on V-ended V₃Si(001) (A15 structure)", "metal_structure": "L1₀", "model": "A clean film on a clean face, at 0 K. It is strained to a common cell with at least six of its atoms to a layer, and never to a smaller one or a multiple of that, even where the two lattices match, so it usually meets the face at many different sites. The work of adhesion is the work to part them, or twice the metal's surface energy if that is less. The contact angle follows from it by the Young–Dupré equation.", "method": "r²SCAN+rVV10 with PAW at 450 eV, in the DFT code. The learned potential PET-MAD searched for the face's reconstruction and the film's placing, and DFT relaxed the lowest that it found, with the ceramic's lower half held and the film's outer layers rigid. There is no dipole correction. Each material's crystal and surface energy, and an insulator's band edges, were calculated once beforehand, and aren't among this design's timed runs.", "check_against_measurements": {"summary": "No measurement of wetting was found for these crystals, so the values are unchecked. On insulating oxides and halides, the same method's changes were 0.73 J/m² off, against 0.84 for predicting none.", "properties": {}}, "warnings": ["This face's ending names its highest atoms, or an ionic crystal's highest cation, which needn't make up its whole outer plane.", "The film is perfectly ordered, and none of its elements is let gather at a face. Its contact angle is only formal."], "caution": "Some of these results are doubtful; see the notes after them.", "work_of_adhesion_J_per_m2": 3.79, "work_to_part_J_per_m2": 3.79, "work_to_part_before_sides_relax_J_per_m2": 4.82, "work_to_part_by_PET_MAD_J_per_m2": 3.36, "given_back_as_sides_relax_J_per_m2": {"film": 0.74, "ceramic": 0.3}, "contact_angle_degrees": 32, "metal_surface_energy_J_per_m2": 2.05, "ceramic_surface_energy_mean_of_both_faces_J_per_m2": 2.97, "first_layer_above_highest_ceramic_atom_angstrom": 1.72, "first_layer_to_nearest_ceramic_atom": {"Al–V": {"least_angstrom": 2.32, "mean_angstrom": 2.47, "film_atoms": 5, "film_atoms_near_the_least": 4, "near_means_within_angstrom": 0.35}, "Al–Si": {"least_angstrom": 3.95, "mean_angstrom": 3.99, "film_atoms": 5, "film_atoms_near_the_least": 5, "near_means_within_angstrom": 0.35}, "Ti–V": {"least_angstrom": 2.73, "mean_angstrom": 2.84, "film_atoms": 5, "film_atoms_near_the_least": 5, "near_means_within_angstrom": 0.35}, "Ti–Si": {"least_angstrom": 2.59, "mean_angstrom": 2.78, "film_atoms": 5, "film_atoms_near_the_least": 4, "near_means_within_angstrom": 0.35}}, "in_the_top_angstrom_of_a_cell_of_the_bare_face": "1 V", "area_angstrom2": 65.4, "film_principal_strains": [-0.0018, -0.0536], "angle_as_laid_between_film_shortest_in_plane_bond_and_face_shortest_repeat_degrees": 0.0, "k_mesh": [5, 2, 1], "crystals": ["V₃Si is indexed in Pm-3n, with a = 4.668 Å, as DFT relaxed it. It started from the Crystallography Open Database's entry 2300555, which PET-MAD relaxed first.", "TiAl is indexed in P4/mmm, with a = 2.806 Å, c = 4.057 Å, as DFT relaxed it. It started from the Materials Project's entry mp-1953, which PET-MAD relaxed first."], "structure_relaxed_by_PET_MAD": {"cell_angstrom": [[4.668, 0.0, 0.0], [0.0, 14.005, 0.0], [0.0, 0.0, 27.799]], "elements": ["V", "V", "V", "V", "V", "V", "Si", "Si", "Si", "V", "V", "V", "V", "V", "V", "V", "V", "V", "Si", "Si", "Si", "V", "V", "V", "V", "V", "V", "V", "V", "V", "Si", "Si", "Si", "V", "V", "V", "V", "V", "V", "V", "V", "V", "Si", "Si", "Si", "V", "V", "V", "Ti", "Ti", "Ti", "Ti", "Ti", "Al", "Al", "Al", "Al", "Al", "Ti", "Ti", "Ti", "Ti", "Ti", "Al", "Al", "Al", "Al", "Al", "Ti", "Ti", "Ti", "Ti", "Ti", "Al", "Al", "Al", "Al", "Al", "Ti", "Ti", "Ti", "Ti", "Ti", "Al", "Al", "Al", "Al", "Al"], "positions_angstrom": [[2.333, 3.515, 5.627], [2.333, 8.184, 5.627], [2.333, 12.852, 5.627], [2.333, 1.152, 5.628], [2.333, 5.821, 5.628], [2.333, 10.489, 5.628], [4.667, 0.0, 5.5], [4.667, 4.668, 5.5], [4.667, 9.337, 5.5], [4.667, 2.334, 6.493], [4.667, 7.003, 6.493], [4.667, 11.671, 6.493], [1.17, 14.005, 7.821], [1.17, 4.668, 7.821], [1.17, 9.337, 7.821], [3.497, 14.005, 7.821], [3.497, 4.668, 7.821], [3.497, 9.336, 7.821], [2.334, 2.334, 7.857], [2.334, 7.002, 7.857], [2.334, 11.671, 7.857], [0.0, 2.334, 8.978], [0.0, 7.003, 8.978], [0.0, 11.671, 8.978], [2.339, 3.502, 10.18], [2.332, 8.156, 10.176], [2.327, 12.866, 10.112], [2.332, 1.182, 10.178], [2.339, 5.833, 10.178], [2.327, 10.476, 10.111], [-0.0, 0.017, 10.156], [0.004, 4.668, 10.174], [-0.0, 9.32, 10.154], [4.677, 2.336, 11.358], [4.677, 7.002, 11.356], [4.641, 11.672, 11.265], [1.132, 13.972, 12.58], [1.19, 4.668, 12.563], [1.133, 9.368, 12.574], [3.49, -0.069, 12.46], [3.52, 4.67, 12.567], [3.49, 9.404, 12.455], [2.349, 2.292, 12.562], [2.348, 7.045, 12.559], [2.272, 11.673, 12.344], [0.013, 2.376, 13.5], [0.012, 6.973, 13.496], [-0.088, 11.667, 13.381], [7.12, 14.639, 15.042], [7.065, 17.314, 15.098], [7.064, 20.055, 15.103], [7.115, 22.735, 15.039], [7.014, 25.69, 15.007], [4.753, 13.301, 15.277], [4.775, 15.883, 15.769], [4.725, 18.685, 15.098], [4.77, 21.488, 15.766], [4.749, 24.072, 15.296], [4.006, 14.448, 17.735], [3.992, 17.334, 17.722], [3.993, 20.037, 17.723], [4.006, 22.922, 17.736], [4.013, 25.69, 17.547], [6.351, 13.089, 17.526], [6.396, 15.888, 17.684], [6.324, 18.686, 17.547], [6.396, 21.486, 17.682], [6.352, 24.285, 17.531], [5.624, 14.485, 19.992], [5.624, 17.286, 19.992], [5.624, 20.087, 19.992], [5.624, 22.888, 19.992], [5.624, 25.689, 19.992], [7.958, 13.085, 19.992], [7.958, 15.886, 19.992], [7.958, 18.687, 19.992], [7.958, 21.488, 19.992], [7.958, 24.289, 19.992], [7.134, 14.485, 22.299], [7.134, 17.286, 22.299], [7.134, 20.087, 22.299], [7.134, 22.888, 22.299], [7.134, 25.689, 22.299], [4.8, 13.085, 22.299], [4.8, 15.886, 22.299], [4.8, 18.687, 22.299], [4.8, 21.488, 22.299], [4.8, 24.289, 22.299]]}, "structure_relaxed_by_DFT": {"cell_angstrom": [[4.668, 0.0, 0.0], [0.0, 14.005, 0.0], [0.0, 0.0, 27.799]], "elements": ["V", "V", "V", "V", "V", "V", "Si", "Si", "Si", "V", "V", "V", "V", "V", "V", "V", "V", "V", "Si", "Si", "Si", "V", "V", "V", "V", "V", "V", "V", "V", "V", "Si", "Si", "Si", "V", "V", "V", "V", "V", "V", "V", "V", "V", "Si", "Si", "Si", "V", "V", "V", "Ti", "Ti", "Ti", "Ti", "Ti", "Al", "Al", "Al", "Al", "Al", "Ti", "Ti", "Ti", "Ti", "Ti", "Al", "Al", "Al", "Al", "Al", "Ti", "Ti", "Ti", "Ti", "Ti", "Al", "Al", "Al", "Al", "Al", "Ti", "Ti", "Ti", "Ti", "Ti", "Al", "Al", "Al", "Al", "Al"], "positions_angstrom": [[2.333, 3.515, 5.627], [2.333, 8.184, 5.627], [2.333, 12.852, 5.627], [2.333, 1.152, 5.628], [2.333, 5.821, 5.628], [2.333, 10.489, 5.628], [4.667, 0.0, 5.5], [4.667, 4.668, 5.5], [4.667, 9.337, 5.5], [4.667, 2.334, 6.493], [4.667, 7.003, 6.493], [4.667, 11.671, 6.493], [1.17, 14.005, 7.821], [1.17, 4.668, 7.821], [1.17, 9.337, 7.821], [3.497, 14.005, 7.821], [3.497, 4.668, 7.821], [3.497, 9.336, 7.821], [2.334, 2.334, 7.857], [2.334, 7.002, 7.857], [2.334, 11.671, 7.857], [0.0, 2.334, 8.978], [0.0, 7.003, 8.978], [0.0, 11.671, 8.978], [2.332, 3.493, 10.136], [2.334, 8.151, 10.139], [2.326, 12.856, 10.086], [2.334, 1.186, 10.138], [2.332, 5.845, 10.135], [2.327, 10.487, 10.087], [0.001, 0.018, 10.142], [-0.001, 4.669, 10.167], [0.001, 9.319, 10.143], [4.668, 2.332, 11.313], [4.668, 7.006, 11.312], [4.616, 11.672, 11.228], [1.128, 13.988, 12.602], [1.174, 4.669, 12.569], [1.125, 9.358, 12.612], [3.453, -0.08, 12.441], [3.518, 4.67, 12.582], [3.452, 9.42, 12.44], [2.356, 2.299, 12.518], [2.355, 7.041, 12.516], [2.23, 11.673, 12.313], [0.023, 2.34, 13.453], [0.022, 6.99, 13.452], [-0.14, 11.678, 13.313], [7.115, 14.672, 14.954], [7.053, 17.32, 15.036], [7.052, 20.042, 15.038], [7.119, 22.694, 14.963], [6.981, 25.685, 14.904], [4.743, 13.33, 15.187], [4.755, 15.917, 15.728], [4.718, 18.679, 15.045], [4.756, 21.455, 15.722], [4.745, 24.04, 15.193], [4.03, 14.446, 17.686], [4.013, 17.334, 17.695], [4.013, 20.038, 17.692], [4.032, 22.925, 17.685], [4.05, 25.689, 17.443], [6.368, 13.088, 17.44], [6.407, 15.89, 17.617], [6.335, 18.685, 17.491], [6.407, 21.481, 17.615], [6.369, 24.284, 17.442], [5.656, 14.485, 19.928], [5.656, 17.286, 19.928], [5.656, 20.087, 19.928], [5.656, 22.888, 19.928], [5.656, 25.689, 19.928], [7.99, 13.085, 19.928], [7.99, 15.886, 19.928], [7.99, 18.687, 19.928], [7.99, 21.488, 19.928], [7.99, 24.289, 19.928], [7.166, 14.485, 22.236], [7.166, 17.286, 22.236], [7.166, 20.087, 22.236], [7.166, 22.888, 22.236], [7.166, 25.689, 22.236], [4.832, 13.085, 22.236], [4.832, 15.886, 22.236], [4.832, 18.687, 22.236], [4.832, 21.488, 22.236], [4.832, 24.289, 22.236]]}, "notes_on_the_results": {"known_limit": "The work to part is the strained film's, while the metal's surface energy is the unstrained one. The contact angle, the cap on the work of adhesion and any interface energy therefore mix the two, and may be biased where the strain changes the film's area by over 5%, as it does in this cell. The size of that bias wasn't calculated. "}, "run_times": ["search of a film's placings with PET-MAD (88 atoms): 50 s on 16 vCPUs (AMD EPYC).", "r²SCAN+rVV10 relaxation of a slab, 5 runs (40 to 88 atoms): 26 to 227 s each on 16 vCPUs (AMD EPYC, Intel Xeon)."]}